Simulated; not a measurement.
{"formula": "Cr3C", "space_group": "Pnma", "property": "plasma frequency and Fermi velocity", "method": {"name": "r²SCAN", "program": "The DFT code and BoltzTraP2 26.3.1", "known_error": "In our tests on 28 metals, its plasma frequencies missed the measured ones by 13% in the median and were mostly too high, most of all in the magnets Fe and FeSn, at 1.7 and 2.6 times the measured."}, "notes": ["BoltzTraP2 interpolated the bands from 1510 irreducible k-points. The sums over the Fermi surface are at 300 K, without spin–orbit coupling. The plasma frequency is Drude's, unscreened. All electrons are taken to have one mean free path λ, which isn't calculated. Correlations that make electrons heavier are left out.", "These are the figures of the magnetic order that is given, and can change much with that order.", "The remaining notes are on the crystal's structure and ground state.", "r²SCAN puts the magnetic metals Cr, Fe and Co too low in energy beside many of their compounds, so one that has been made can seem unstable, most of all where that element is among its competing phases.", "r²SCAN can give a metal moments that are too large, or that the real one lacks, and can choose the wrong order."], "structure": {"cell": {"a": 5.195, "b": 6.581, "c": 4.559}, "sites": [["Cr", "4c", 0.0272, 0.25, 0.1538], ["Cr", "8d", 0.1764, 0.0571, 0.6594], ["C", "4c", 0.3744, 0.25, 0.9326]], "relaxed_in": "r²SCAN", "starting_structure": "a calculated one from the Materials Project"}, "values": {"plasma_frequency_eV": 2.46, "rms_fermi_velocity_1e5_m_per_s": 1.98, "resistivity_times_mean_free_path_1e-16_ohm_m2": 17.3, "lowest_plasma_frequency_eV": 2.22, "highest_plasma_frequency_eV": 2.66, "resistivity_times_mean_free_path_along_best_axis_1e-16_ohm_m2": 15.4, "resistivity_times_mean_free_path_along_worst_axis_1e-16_ohm_m2": 20.6, "spin_polarisation_of_current_percent": 2}, "ground_state": {"method": "r²SCAN", "program": "dft", "energy_above_hull_meV_per_atom": 113, "magnetic_order": "ferrimagnetic"}, "notes_on_the_results": {"notes": ["The plasma frequency is 2.66 eV along c, 2.48 along a and 2.22 along b, with a root mean square of 2.46.", "The resistivity times λ is 15.4 × 10⁻¹⁶ Ω m² along c, 16.7 along a and 20.6 along b, with a harmonic mean of 17.3.", "The mean plasma frequency is 1.75 eV for the majority spin and 1.73 eV for the minority spin, which add in squares. In these sums the two spins have 0.25 and 0.33 states per eV and atom, with root-mean-square velocities of 2.16 and 1.83 × 10⁵ m/s. With one relaxation time, the current's spin polarisation is 2%, in favour of the majority spin."]}, "run_times": {"this_property": ["r²SCAN single point with band energies, 11 runs (16 atoms, 560 k-points, spin-polarised): from 33 s (bands at 96 k-points) to 2.2 min (bands at 378 k-points) on 16 vCPUs, summing to 14 min.", "BoltzTraP2, band interpolation and Boltzmann transport, 4 runs (16 atoms): from 7 s (26 bands, 96 irreducible k-points) to 16 s (28 bands, 1,510 irreducible k-points) on 4 vCPUs (Intel Xeon), summing to 43 s.", "Together these used 3.8 vCPU-hours."]}}